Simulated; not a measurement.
{"formula": "Sc3Co2In", "space_group": "P4/mmm", "property": "relaxed structure and formation energy", "method": {"name": "r²SCAN", "program": "dft", "known_error": "On magnetic metals in our tests, it missed measured formation enthalpies by 0.08 eV per atom and volumes by 2% on average. Its competing phases and elements may have used any of our builds. Put on one zero, their energies agreed within 0.13 meV per atom in nine of ten, but about one magnetic run in fifty ended in another state."}, "notes": ["A learned potential took the relaxation's first steps, and DFT finished it. No distortion of lower symmetry was looked for, except any that an order of spins or orbitals brings, so the crystal may be unstable against one.", "The hull is built from a list of measured and predicted phases of these elements, in the same method. Most of those were relaxed by a learned potential and then loosely by DFT, which in a few left the potential's cell as it was.", "In our tests the cohesive energies of 22 transition metals missed by 0.4 eV per atom on average, and a compound carries its elements' errors in proportion.", "The states at the Fermi level are averaged over about 0.1 eV.", "A label such as Sc1 counts that element's sites, in the structure's order.", "The formation energy is relative to hcp Sc (ferromagnetic in r²SCAN, unlike the real metal; the moments lower that metal by about 40 meV per Sc atom), ferromagnetic fcc Co (lower in r²SCAN than its usual form) and tetragonal In.", "Our list of phases has no other structure of this formula, so none was compared.", "r²SCAN puts the magnetic metals Cr, Fe and Co too low in energy beside many of their compounds, so one that has been made can seem unstable, most of all where that element is among its competing phases. In our tests, the formation energies of CoSb, Co₂P, Zr₂Co, HfCo₂, FeGe, FeSi and Cr₃Si lay about 0.1 to 0.2 eV per atom above measured ones, but those of Pt's alloys with Cr or Fe (CrPt₃, FePt, FePt₃ and Fe₃Pt) lay about as far below.", "r²SCAN can give a metal moments that are too large, or that the real one lacks, and can choose the wrong order."], "values": {"formation_energy_eV_per_atom": -0.415, "energy_above_hull_meV_per_atom": 0, "cohesive_energy_eV_per_atom": 4.4, "band_gap_eV": 0.0, "states_at_fermi_level_per_eV_per_atom": 0.33, "unenhanced_sommerfeld_coefficient_mJ_per_K2_per_mol_of_atoms": 0.78, "density_g_per_cm3": 5.67, "volume_Å3_per_atom": 17.94, "magnetic_order": "ferromagnetic", "kind_of_order_is_decided_in_this_method": true, "net_moment_μB_per_formula_unit": 1.33, "dimensions_of_bonding": 3, "is_polar": false, "nearest_neighbours_Å": {"Sc–Co": 2.7, "Sc–In": 3.11}, "neighbours": {"Sc1": "8 Co at 2.80 Å and 6 Sc (2 at 3.06 and 4 at 3.23 Å)", "Sc2": "4 Co at 2.70 Å, 5 Sc (1 at 3.06 and 4 at 3.23 Å) and 4 In at 3.11 Å", "Co": "8 Sc (4 at 2.70 and 4 at 2.80 Å) and 5 Co (4 at 3.23 and 1 at 3.24 Å)", "In": "8 Sc at 3.11 Å and 4 In at 3.23 Å"}, "shortest_distances_of_other_pairs_Å": {"Co–In": 3.54}, "lowest_mixture_of_other_formulas": [{"formula": "Sc4Co3In", "space_group": "P4/mmm", "share_of_atoms": 0.667, "formation_energy_eV_per_atom": -0.384, "structure_is_by_analogy": true}, {"formula": "Sc2CoIn", "space_group": "P4/mmm", "share_of_atoms": 0.333, "formation_energy_eV_per_atom": -0.466, "structure_is_from": "OQMD"}], "energy_above_that_mixture_meV_per_atom": -4}, "structure": {"cell": {"a": 3.228, "c": 10.332}, "sites": [["Sc", "1a", 0, 0, 0], ["Sc", "2g", 0, 0, 0.2959], ["Co", "2h", 0.5, 0.5, 0.1569], ["In", "1d", 0.5, 0.5, 0.5]], "relaxed_in": "r²SCAN", "before_relaxation": {"source": "a calculated one from the Open Quantum Materials Database", "space_group": "P4/mmm", "cell": {"a": 3.119, "c": 10.959}, "sites": [["Sc", "1a", 0, 0, 0], ["Sc", "2g", 0, 0, 0.2841], ["Co", "2h", 0.5, 0.5, 0.1476], ["In", "1d", 0.5, 0.5, 0.5]]}}, "notes_on_the_results": {"notes": ["The relaxed crystal is itself among the listed phases, one from OQMD."]}, "run_times": {"relaxation_and_ground_state": ["The learned potential PET-OMat, first guess at the structure, which DFT may not use (6 atoms): 8 s on 4 vCPUs (AMD EPYC).", "r²SCAN single point, 15 runs: from 7 s (6 atoms, 128 k-points, spin-polarised) to 24 s (12 atoms, 200 k-points, spin-polarised, light settings) on 4 vCPUs (AMD EPYC), summing to 4.2 min.", "r²SCAN single point, 7 runs (spin-polarised): from 11 s (12 atoms, 484 k-points) to 26 s (24 atoms, 128 k-points, light settings) on 16 vCPUs (AMD EPYC), summing to 1.8 min.", "r²SCAN relaxation, 4 runs (spin-polarised): from 14 s (6 atoms, 392 k-points, 6 steps) to 28 s (12 atoms, 416 k-points, 4 steps) on 16 vCPUs (AMD EPYC), summing to 85 s.", "r²SCAN single point (6 atoms, 392 k-points, spin-polarised, light settings): 31 s on 4 vCPUs (AMD EPYC).", "r²SCAN single point with band energies (6 atoms, 968 k-points, bands at 207 k-points, spin-polarised): 11 s on 16 vCPUs (AMD EPYC).", "Together these used 73 vCPU-minutes."]}}